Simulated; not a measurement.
{"formula": "Rb3KI4", "space_group": "P2/c", "property": "orbital make-up of the electronic states", "method": {"name": "r²SCAN+rVV10, with Löwdin's projections of the states", "program": "our DFT code", "known_error": "In our tests on 61 crystals, our DFT code and VASP agreed within 0.05 eV on a centre and 1 point on a share nine times in ten, but another choice of orbitals often changes a share by 10 to 60% of itself, and typically moves a centre by 0.1 eV, or by 0.3 for an early metal's d and 0.7 for a metal's p."}, "notes": ["Our DFT code projects the states on free atoms' orbitals, made orthogonal by Löwdin's method, and our own script averages over energy, so counts and shares are approximate.", "A shell's centre is the mean energy of the middle 80% of its filled states, over all its element's atoms, and its marks are the means around their 10% and 90% points. Its count includes its share of the bonds, so a formally empty shell has one too.", "Energies are from the valence-band top, and states are counted down to −17 eV. A shell may have gaps between its marks, so its centre is a mean and needn't be a level. Weight in a distant band can pull a mark far out, and the centre too.", "The shares of the highest filled and the lowest empty state are means over any states that are degenerate with them. Those within 0.3 eV can differ, since a flatter band nearby can outweigh that state.", "These states are calculated without spin–orbit coupling, which would split I 5p and Rb 4p.", "The remaining notes are on the crystal's structure and ground state.", "The gap of a halide in r²SCAN+rVV10 is typically 25 to 35% too narrow, by our tests.", "With spin–orbit coupling a gap in r²SCAN+rVV10 is usually too narrow, so it needn't be nearer the real one than the gap without."], "caution": "Some of these results are doubtful; see the notes after them.", "structure": {"cell": {"a": 8.859, "b": 10.228, "c": 8.852, "beta": 109.48}, "sites": [["Rb", "2e", 0, 0.124, 0.25], ["Rb", "2e", 0, 0.6259, 0.25], ["Rb", "2f", 0.5, 0.3742, 0.25], ["K", "2f", 0.5, 0.8763, 0.25], ["I", "4g", 0.2535, 0.3705, 0.5047], ["I", "4g", 0.2587, 0.1208, 0.9992]], "relaxed_in": "r²SCAN+rVV10", "starting_structure": "a calculated one from the Alexandria database"}, "values": {"filled_shells": {"Rb 4p": {"electrons_per_atom": 6.0, "centre_eV": -9.37, "lower_mark_eV": -9.5, "upper_mark_eV": -9.2}, "K 3p": {"electrons_per_atom": 6.0, "centre_eV": -12.29, "lower_mark_eV": -12.3, "upper_mark_eV": -12.3}, "I 5p": {"electrons_per_atom": 5.7, "centre_eV": -0.48, "lower_mark_eV": -0.9, "upper_mark_eV": -0.2}}, "shares_within_0.3_eV_of_the_valence_band_top_percent": {"I 5p": 99, "the rest": 1}, "shares_within_0.3_eV_of_the_conduction_band_bottom_percent": {"I 5p": 2, "the rest": 98}, "shares_of_the_highest_filled_state_percent": {"I 5p": 99, "the rest": 1}, "shares_of_the_lowest_empty_state_percent": {"the rest": 100}}, "ground_state": {"method": "r²SCAN+rVV10", "program": "our DFT code", "energy_above_hull_meV_per_atom": 1, "magnetic_order": "none"}, "notes_on_the_results": {"notes": ["The highest energy at which Rb 4p holds most of the states is −9.15 eV, and the next band begins 7.95 eV above that. The highest energy at which K 3p holds most of the states is −12.25 eV, and the next band begins 1.40 eV above that.", "The rest of the states lies in shells that aren't named, such as most elements' outer s, or in no orbital, as between the atoms. At the conduction-band bottom it is so large that the named shells are a poor description. Most metals' empty p shells aren't projected on, so their neighbours' counts and shares take in part of that weight."]}, "run_times": {"this_property": ["Our DFT code, r²SCAN+rVV10 single point with density of states (16 atoms, 3×3×3 k-mesh, 294-point k-mesh for the density of states): 2.0 min on 16 vCPUs (Intel Xeon)."]}}